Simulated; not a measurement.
{"material": "amorphous Si₀.₆Ca₀.₄O₁.₆ on GaN", "family": "amorphous insulators on GaN and silicon carbide", "design": {"channel": "GaN", "host": "Si", "guest": "Ca", "share": 0.4, "nitrogen": 0}, "what": "one periodic stack of amorphous Si₀.₆Ca₀.₄O₁.₆ and GaN(0001), with two interfaces", "formula": "Ca18Ga120H18N120O81Si27", "method": "Quenched from the melt with the learned potential PET-MAD, and partly relaxed in r²SCAN with the channel's inner planes held. The barriers use this stack's line-up, HSE06 edges for the channel, and dielectric-dependent PBE0 edges for the vibrating glass. The channel is two mirrored halves, whose backs are capped with hydrogen and face each other across a gap.", "check_against_measurements": {"summary": "Barriers for holes were compared with 18 photoemission values from three groups, mostly of simple oxides on GaN. A change of insulator within one group's values was 0.63 eV off, against 1.03 eV for predicting no change, but among the metal oxides alone it was hardly better than predicting no change. Barriers for electrons failed the same check (1.6 eV off, no better than no change), and oxynitrides, the interface's own dipole and the other properties are unchecked.", "properties": {"barrier for holes": {"bar": "missed, with an error in a change of 0.63 eV, where 0.5 was allowed and predicting no change gives 1.03", "least_change_taken_as_resolved": "0.65 eV"}}, "failed": {"barrier for electrons": "an error in a change of 1.63 eV, against a bar of 0.50 and 1.60 for predicting no change"}}, "known_limit": "Against 12 measured cases on GaN and SiC, ten of this method's conduction edges were within about 0.8 eV, as often high as low. MgO's was about 3 eV too low, and that of an oxide of Al and Ti 1.5 eV too high. So a change in the barrier for electrons between insulators was no better than predicting none.", "caveats": ["By our own rule, a cell is partly crystallised if its cations' strongest Bragg peak is over half a perfect crystal's. Glassy ones have 0.15 to 0.4 of it, and some lie between.", "The hybrid's gaps of these glasses can miss those of real films by about 2 eV either way. Silica's is 9.9 eV against a measured 8.9 (Afanas'ev and Stesmans, 2000), and MgO's barriers on GaN are 2.3 eV for holes and 0.1 for electrons, against a measured 1.2 and 2.8 (Supardan and colleagues, 2019)."], "against_photoemission": "This very pair wasn't compared. In the check's SiO₂ on GaN, the barrier for holes is within 0.1 eV of the median of 2 series of measurements (whose values span 1.2 eV). This design may miss by another amount.", "quench_ps": 13.8, "partly_crystallised": false, "strongest_bragg_peak_of_the_cations": 0.178, "barriers_ev": {"electrons": 3.672, "holes": 1.059}, "r2scan_gap_at_one_k_point_ev": 1.629, "largest_force_left_ev_angstrom": 0.089, "structure_from_learned_potential": {"lattice_angstrom": [[9.567, 5.524, 0.0], [-9.567, 5.524, 0.0], [0.0, 0.0, 47.982]], "sites_fractional": [["Ga", 0.9977, 0.5035, 0.5839], ["Ga", 0.1699, 0.8376, 0.5866], ["Ga", 0.9948, 0.9973, 0.5863], ["Ga", 0.1648, 0.3349, 0.5826], ["Ga", 0.3317, 0.6631, 0.5871], ["Ga", 0.3306, 0.1676, 0.581], ["Ga", 0.4969, 0.5, 0.5833], ["Ga", 0.6687, 0.8351, 0.5865], ["Ga", 0.4981, 0.0042, 0.5855], ["Ga", 0.6646, 0.337, 0.584], ["Ga", 0.8322, 0.6692, 0.5813], ["Ga", 0.83, 0.1669, 0.5864], ["N", 0.1692, 0.6701, 0.573], ["N", 0.3317, 0.9988, 0.5702], ["N", 0.1592, 0.1636, 0.5713], ["N", 0.332, 0.5024, 0.5701], ["N", 0.4993, 0.8339, 0.5743], ["N", 0.4991, 0.3355, 0.5703], ["N", 0.6641, 0.6677, 0.5711], ["N", 0.8317, 0.9998, 0.5715], ["N", 0.6639, 0.1696, 0.5719], ["N", 0.8312, 0.5019, 0.57], ["N", 0.0029, 0.8349, 0.5719], ["N", 0.9968, 0.3361, 0.5716], ["Ga", 0.1678, 0.6677, 0.5314], ["Ga", 0.3333, 0.9989, 0.5302], ["Ga", 0.1646, 0.1656, 0.5304], ["Ga", 0.3332, 0.5009, 0.5301], ["Ga", 0.5, 0.8331, 0.5319], ["Ga", 0.5006, 0.334, 0.5299], ["Ga", 0.6659, 0.6672, 0.5303], ["Ga", 0.8332, 1.0, 0.5312], ["Ga", 0.6665, 0.1668, 0.531], ["Ga", 0.833, 0.4998, 0.5298], ["Ga", 0.0018, 0.8347, 0.5308], ["Ga", 0.9988, 0.3332, 0.5308], ["N", 0.0, 0.5, 0.5173], ["N", 0.1667, 0.8333, 0.5173], ["N", 0.0, 0.0, 0.5173], ["N", 0.1667, 0.3333, 0.5173], ["N", 0.3333, 0.6667, 0.5173], ["N", 0.3333, 0.1667, 0.5173], ["N", 0.5, 0.5, 0.5173], ["N", 0.6667, 0.8333, 0.5173], ["N", 0.5, 0.0, 0.5173], ["N", 0.6667, 0.3333, 0.5173], ["N", 0.8333, 0.6667, 0.5173], ["N", 0.8333, 0.1667, 0.5173], ["Ga", 0.0, 0.5, 0.4765], ["Ga", 0.1667, 0.8333, 0.4765], ["Ga", 0.0, 0.0, 0.4765], ["Ga", 0.1667, 0.3333, 0.4765], ["Ga", 0.3333, 0.6667, 0.4765], ["Ga", 0.3333, 0.1667, 0.4765], ["Ga", 0.5, 0.5, 0.4765], ["Ga", 0.6667, 0.8333, 0.4765], ["Ga", 0.5, 0.0, 0.4765], ["Ga", 0.6667, 0.3333, 0.4765], ["Ga", 0.8333, 0.6667, 0.4765], ["Ga", 0.8333, 0.1667, 0.4765], ["N", 0.1667, 0.6667, 0.4632], ["N", 0.3333, 1.0, 0.4632], ["N", 0.1667, 0.1667, 0.4632], ["N", 0.3333, 0.5, 0.4632], ["N", 0.5, 0.8333, 0.4632], ["N", 0.5, 0.3333, 0.4632], ["N", 0.6667, 0.6667, 0.4632], ["N", 0.8333, 1.0, 0.4632], ["N", 0.6667, 0.1667, 0.4632], ["N", 0.8333, 0.5, 0.4632], ["N", 0.0, 0.8333, 0.4632], ["N", 1.0, 0.3333, 0.4632], ["Ga", 0.1667, 0.6667, 0.4224], ["Ga", 0.3333, 1.0, 0.4224], ["Ga", 0.1667, 0.1667, 0.4224], ["Ga", 0.3333, 0.5, 0.4224], ["Ga", 0.5, 0.8333, 0.4224], ["Ga", 0.5, 0.3333, 0.4224], ["Ga", 0.6667, 0.6667, 0.4224], ["Ga", 0.8333, 1.0, 0.4224], ["Ga", 0.6667, 0.1667, 0.4224], ["Ga", 0.8333, 0.5, 0.4224], ["Ga", 0.0, 0.8333, 0.4224], ["Ga", 1.0, 0.3333, 0.4224], ["N", 0.0, 0.5, 0.409], ["N", 0.1667, 0.8333, 0.409], ["N", 0.0, 0.0, 0.409], ["N", 0.1667, 0.3333, 0.409], ["N", 0.3333, 0.6667, 0.409], ["N", 0.3333, 0.1667, 0.409], ["N", 0.5, 0.5, 0.409], ["N", 0.6667, 0.8333, 0.409], ["N", 0.5, 0.0, 0.409], ["N", 0.6667, 0.3333, 0.409], ["N", 0.8333, 0.6667, 0.409], ["N", 0.8333, 0.1667, 0.409], ["Ga", 0.0, 0.5, 0.3682], ["Ga", 0.1667, 0.8333, 0.3682], ["Ga", 0.0, 0.0, 0.3682], ["Ga", 0.1667, 0.3333, 0.3682], ["Ga", 0.3333, 0.6667, 0.3682], ["Ga", 0.3333, 0.1667, 0.3682], ["Ga", 0.5, 0.5, 0.3682], ["Ga", 0.6667, 0.8333, 0.3682], ["Ga", 0.5, 0.0, 0.3682], ["Ga", 0.6667, 0.3333, 0.3682], ["Ga", 0.8333, 0.6667, 0.3682], ["Ga", 0.8333, 0.1667, 0.3682], ["N", 0.1667, 0.6667, 0.3549], ["N", 0.3333, 1.0, 0.3549], ["N", 0.1667, 0.1667, 0.3549], ["N", 0.3333, 0.5, 0.3549], ["N", 0.5, 0.8333, 0.3549], ["N", 0.5, 0.3333, 0.3549], ["N", 0.6667, 0.6667, 0.3549], ["N", 0.8333, 1.0, 0.3549], ["N", 0.6667, 0.1667, 0.3549], ["N", 0.8333, 0.5, 0.3549], ["N", 0.0, 0.8333, 0.3549], ["N", 1.0, 0.3333, 0.3549], ["H", 0.3333, 1.0, 0.3336], ["H", 0.1667, 0.1667, 0.3336], ["H", 0.3333, 0.5, 0.3336], ["H", 0.5, 0.8333, 0.3336], ["H", 0.6667, 0.6667, 0.3336], ["H", 0.6667, 0.1667, 0.3336], ["H", 0.8333, 0.5, 0.3336], ["H", 0.0, 0.8333, 0.3336], ["H", 1.0, 0.3333, 0.3336], ["Ga", 0.9987, 0.5029, 0.0065], ["Ga", 0.1555, 0.827, 0.0003], ["Ga", 0.9968, 0.998, 0.9985], ["Ga", 0.1473, 0.3158, 0.9975], ["Ga", 0.3261, 0.6563, 0.0005], ["Ga", 0.3378, 0.1657, 0.0028], ["Ga", 0.4974, 0.5023, 0.0042], ["Ga", 0.6688, 0.8421, 0.9997], ["Ga", 0.4962, 0.9905, 0.9966], ["Ga", 0.6631, 0.3202, 0.9952], ["Ga", 0.8295, 0.6652, 0.0014], ["Ga", 0.8504, 0.1678, 0.9978], ["N", 0.1667, 0.6673, 0.0141], ["N", 0.3303, 0.9912, 0.0123], ["N", 0.1669, 0.1618, 0.0125], ["N", 0.3228, 0.4867, 0.0134], ["N", 0.4933, 0.8243, 0.0127], ["N", 0.5099, 0.3398, 0.0137], ["N", 0.6657, 0.671, 0.0132], ["N", 0.837, 0.0008, 0.0145], ["N", 0.669, 0.1585, 0.0103], ["N", 0.8261, 0.4952, 0.0115], ["N", 0.993, 0.8307, 0.0148], ["N", 0.999, 0.3396, 0.0155], ["Ga", 0.1681, 0.6682, 0.055], ["Ga", 0.3335, 0.9978, 0.0536], ["Ga", 0.1659, 0.1659, 0.0536], ["Ga", 0.3306, 0.4975, 0.0542], ["Ga", 0.4996, 0.8328, 0.0535], ["Ga", 0.5024, 0.3343, 0.0545], ["Ga", 0.6674, 0.6688, 0.0545], ["Ga", 0.8345, 0.0005, 0.0542], ["Ga", 0.6675, 0.1651, 0.0522], ["Ga", 0.8304, 0.4986, 0.0541], ["Ga", 0.9994, 0.8342, 0.0545], ["Ga", 0.9998, 0.3324, 0.0553], ["N", 0.0, 0.5, 0.0675], ["N", 0.1667, 0.8333, 0.0675], ["N", 0.0, 0.0, 0.0675], ["N", 0.1667, 0.3333, 0.0675], ["N", 0.3333, 0.6667, 0.0675], ["N", 0.3333, 0.1667, 0.0675], ["N", 0.5, 0.5, 0.0675], ["N", 0.6667, 0.8333, 0.0675], ["N", 0.5, 0.0, 0.0675], ["N", 0.6667, 0.3333, 0.0675], ["N", 0.8333, 0.6667, 0.0675], ["N", 0.8333, 0.1667, 0.0675], ["Ga", 0.0, 0.5, 0.1083], ["Ga", 0.1667, 0.8333, 0.1083], ["Ga", 0.0, 0.0, 0.1083], ["Ga", 0.1667, 0.3333, 0.1083], ["Ga", 0.3333, 0.6667, 0.1083], ["Ga", 0.3333, 0.1667, 0.1083], ["Ga", 0.5, 0.5, 0.1083], ["Ga", 0.6667, 0.8333, 0.1083], ["Ga", 0.5, 0.0, 0.1083], ["Ga", 0.6667, 0.3333, 0.1083], ["Ga", 0.8333, 0.6667, 0.1083], ["Ga", 0.8333, 0.1667, 0.1083], ["N", 0.1667, 0.6667, 0.1216], ["N", 0.3333, 1.0, 0.1216], ["N", 0.1667, 0.1667, 0.1216], ["N", 0.3333, 0.5, 0.1216], ["N", 0.5, 0.8333, 0.1216], ["N", 0.5, 0.3333, 0.1216], ["N", 0.6667, 0.6667, 0.1216], ["N", 0.8333, 1.0, 0.1216], ["N", 0.6667, 0.1667, 0.1216], ["N", 0.8333, 0.5, 0.1216], ["N", 0.0, 0.8333, 0.1216], ["N", 1.0, 0.3333, 0.1216], ["Ga", 0.1667, 0.6667, 0.1624], ["Ga", 0.3333, 1.0, 0.1624], ["Ga", 0.1667, 0.1667, 0.1624], ["Ga", 0.3333, 0.5, 0.1624], ["Ga", 0.5, 0.8333, 0.1624], ["Ga", 0.5, 0.3333, 0.1624], ["Ga", 0.6667, 0.6667, 0.1624], ["Ga", 0.8333, 1.0, 0.1624], ["Ga", 0.6667, 0.1667, 0.1624], ["Ga", 0.8333, 0.5, 0.1624], ["Ga", 0.0, 0.8333, 0.1624], ["Ga", 1.0, 0.3333, 0.1624], ["N", 0.0, 0.5, 0.1757], ["N", 0.1667, 0.8333, 0.1757], ["N", 0.0, 0.0, 0.1757], ["N", 0.1667, 0.3333, 0.1757], ["N", 0.3333, 0.6667, 0.1757], ["N", 0.3333, 0.1667, 0.1757], ["N", 0.5, 0.5, 0.1757], ["N", 0.6667, 0.8333, 0.1757], ["N", 0.5, 0.0, 0.1757], ["N", 0.6667, 0.3333, 0.1757], ["N", 0.8333, 0.6667, 0.1757], ["N", 0.8333, 0.1667, 0.1757], ["Ga", 0.0, 0.5, 0.2165], ["Ga", 0.1667, 0.8333, 0.2165], ["Ga", 0.0, 0.0, 0.2165], ["Ga", 0.1667, 0.3333, 0.2165], ["Ga", 0.3333, 0.6667, 0.2165], ["Ga", 0.3333, 0.1667, 0.2165], ["Ga", 0.5, 0.5, 0.2165], ["Ga", 0.6667, 0.8333, 0.2165], ["Ga", 0.5, 0.0, 0.2165], ["Ga", 0.6667, 0.3333, 0.2165], ["Ga", 0.8333, 0.6667, 0.2165], ["Ga", 0.8333, 0.1667, 0.2165], ["N", 0.1667, 0.6667, 0.2299], ["N", 0.3333, 1.0, 0.2299], ["N", 0.1667, 0.1667, 0.2299], ["N", 0.3333, 0.5, 0.2299], ["N", 0.5, 0.8333, 0.2299], ["N", 0.5, 0.3333, 0.2299], ["N", 0.6667, 0.6667, 0.2299], ["N", 0.8333, 1.0, 0.2299], ["N", 0.6667, 0.1667, 0.2299], ["N", 0.8333, 0.5, 0.2299], ["N", 0.0, 0.8333, 0.2299], ["N", 1.0, 0.3333, 0.2299], ["H", 0.3333, 1.0, 0.2511], ["H", 0.1667, 0.1667, 0.2511], ["H", 0.3333, 0.5, 0.2511], ["H", 0.5, 0.8333, 0.2511], ["H", 0.6667, 0.6667, 0.2511], ["H", 0.6667, 0.1667, 0.2511], ["H", 0.8333, 0.5, 0.2511], ["H", 0.0, 0.8333, 0.2511], ["H", 1.0, 0.3333, 0.2511], ["O", 0.1295, 0.5235, 0.8004], ["Si", 0.9251, 0.0814, 0.7047], ["O", 0.4972, 0.9436, 0.6977], ["O", 0.6734, 0.6742, 0.9134], ["O", 0.0048, 0.812, 0.9171], ["Si", 0.6973, 0.248, 0.9276], ["O", 0.542, 0.1667, 0.9115], ["Ca", 0.6705, 0.2975, 0.8021], ["O", 0.823, 0.7853, 0.6695], ["O", 0.5889, 0.859, 0.9147], ["Ca", 0.155, 0.6627, 0.6583], ["O", 0.9632, 0.4629, 0.86], ["O", 0.493, 0.9554, 0.9588], ["O", 0.9358, 0.9414, 0.7143], ["Ca", 0.2085, 0.4431, 0.7061], ["Ca", 0.5473, 0.6608, 0.7626], ["Si", 0.7689, 0.0592, 0.8317], ["O", 0.1502, 0.1325, 0.839], ["O", 0.9136, 0.5581, 0.7586], ["Ca", 0.2664, 0.2399, 0.7971], ["O", 0.3104, 0.4907, 0.7614], ["O", 0.4935, 0.0685, 0.756], ["Si", 0.8642, 0.3888, 0.6811], ["Si", 0.621, 0.9552, 0.9423], ["O", 0.3647, 0.1539, 0.8706], ["O", 0.4655, 0.4859, 0.6212], ["Ca", 0.1961, 0.0483, 0.6993], ["Si", 0.4368, 0.9091, 0.7648], ["Si", 0.9756, 0.8041, 0.9495], ["O", 0.6903, 0.8191, 0.6247], ["Si", 0.3423, 0.8216, 0.7057], ["O", 0.2774, 0.5876, 0.9643], ["Si", 0.108, 0.7941, 0.8947], ["O", 0.8259, 0.5197, 0.8114], ["Ca", 0.9333, 0.9399, 0.8522], ["O", 0.2093, 0.8442, 0.6995], ["O", 0.8591, 0.9435, 0.9033], ["O", 0.6826, 0.3949, 0.6218], ["O", 0.852, 0.1231, 0.7285], ["O", 0.9735, 0.5412, 0.621], ["O", 0.4773, 0.0172, 0.624], ["O", 0.0892, 0.1957, 0.6972], ["O", 0.8281, 0.6723, 0.6229], ["O", 0.1844, 0.3481, 0.6207], ["O", 0.3159, 0.1759, 0.9209], ["O", 0.0906, 0.2814, 0.7872], ["Si", 0.7018, 0.8238, 0.898], ["Si", 0.2271, 0.4385, 0.8899], ["Ca", 0.4844, 0.5927, 0.8474], ["O", 0.7303, 0.2416, 0.6748], ["Si", 0.9073, 0.4167, 0.7472], ["O", 0.5203, 0.2717, 0.7242], ["Si", 0.3762, 0.0965, 0.9009], ["O", 0.2049, 0.8698, 0.6257], ["Ca", 0.6497, 0.0244, 0.6552], ["O", 0.7116, 0.6038, 0.7722], ["O", 0.9911, 0.9472, 0.9615], ["O", 0.9941, 0.769, 0.7895], ["O", 0.9067, 0.6999, 0.714], ["O", 0.8537, 0.4117, 0.7149], ["O", 0.3454, 0.5242, 0.9146], ["O", 0.0203, 0.4214, 0.6739], ["Ca", 0.9635, 0.1433, 0.9235], ["Si", 0.1597, 0.4436, 0.7757], ["O", 0.8259, 0.3717, 0.9094], ["O", 0.9673, 0.9552, 0.6247], ["Si", 0.645, 0.5916, 0.9413], ["O", 0.5232, 0.6017, 0.961], ["O", 0.3529, 0.0862, 0.6655], ["O", 0.8378, 0.0435, 0.6761], ["O", 0.7059, 0.3138, 0.9583], ["Ca", 0.7044, 0.509, 0.7296], ["O", 0.7833, 0.2845, 0.762], ["Si", 0.3255, 0.48, 0.635], ["O", 0.6707, 0.7797, 0.8662], ["Si", 0.338, 0.0247, 0.6347], ["O", 0.3286, 0.4327, 0.6664], ["O", 0.4156, 0.192, 0.9684], ["O", 0.2619, 0.5238, 0.8621], ["Si", 0.2835, 0.2339, 0.8578], ["O", 0.0629, 0.4358, 0.7468], ["O", 0.671, 0.6964, 0.7176], ["Ca", 0.0041, 0.2182, 0.6506], ["O", 0.7997, 0.6651, 0.9589], ["O", 0.075, 0.6337, 0.9027], ["O", 0.3085, 0.3581, 0.9567], ["O", 0.0703, 0.3909, 0.9034], ["O", 0.4953, 0.698, 0.8083], ["O", 0.8228, 0.9742, 0.8124], ["Si", 0.854, 0.6209, 0.7852], ["O", 0.4641, 0.2626, 0.7791], ["Ca", 0.0888, 0.7967, 0.7444], ["Si", 0.4278, 0.1769, 0.7502], ["O", 0.2962, 0.6689, 0.6931], ["O", 0.5929, 0.9604, 0.8311], ["O", 0.3913, 0.36, 0.8381], ["O", 0.7346, 0.1204, 0.9323], ["Si", 0.8253, 0.7781, 0.7042], ["O", 0.3763, 0.8623, 0.7966], ["O", 0.2228, 0.2894, 0.8844], ["O", 0.3378, 0.1567, 0.6186], ["Si", 0.8278, 0.8205, 0.6372], ["O", 0.9974, 0.2088, 0.9714], ["O", 0.7063, 0.9135, 0.9643], ["O", 0.2617, 0.0743, 0.7448], ["O", 0.3304, 0.8041, 0.7417], ["O", 0.8219, 0.1559, 0.6231], ["O", 0.579, 0.8981, 0.7722], ["Si", 0.4022, 0.2857, 0.9449], ["O", 0.0644, 0.8053, 0.8636], ["O", 0.5563, 0.4221, 0.9365], ["O", 0.864, 0.1125, 0.8591], ["O", 0.8397, 0.514, 0.6665], ["O", 0.3157, 0.6205, 0.626], ["O", 0.7976, 0.1996, 0.8146], ["Ca", 0.0534, 0.6495, 0.8282], ["Si", 0.8287, 0.5249, 0.633], ["Ca", 0.4707, 0.3222, 0.6519], ["O", 0.0667, 0.7514, 0.9667], ["Ca", 0.0277, 0.3319, 0.8344], ["O", 0.2719, 0.9262, 0.9023], ["Si", 0.5167, 0.8494, 0.8064], ["Ca", 0.8611, 0.12, 0.7749], ["Si", 0.3569, 0.5237, 0.9478], ["Si", 0.9779, 0.4685, 0.8929], ["Ca", 0.6576, 0.1496, 0.7188]]}, "structure_after_r2scan": {"lattice_angstrom": [[9.567, 5.524, 0.0], [-9.567, 5.524, 0.0], [0.0, 0.0, 47.982]], "sites_fractional": [["Ga", 0.9979, 0.5037, 0.584], ["Ga", 0.1707, 0.8383, 0.5866], ["Ga", 0.9956, 0.9978, 0.5862], ["Ga", 0.1651, 0.3347, 0.5833], ["Ga", 0.3328, 0.6632, 0.5866], ["Ga", 0.3322, 0.1681, 0.5815], ["Ga", 0.4973, 0.4994, 0.5841], ["Ga", 0.6693, 0.8356, 0.5863], ["Ga", 0.4989, 0.0042, 0.5859], ["Ga", 0.6656, 0.3374, 0.584], ["Ga", 0.8329, 0.6699, 0.5816], ["Ga", 0.8317, 0.1675, 0.5873], ["N", 0.1694, 0.6703, 0.573], ["N", 0.3328, 0.9993, 0.5703], ["N", 0.1609, 0.1643, 0.5716], ["N", 0.3329, 0.5017, 0.5703], ["N", 0.5, 0.8343, 0.5741], ["N", 0.5002, 0.3361, 0.5704], ["N", 0.6643, 0.6672, 0.5713], ["N", 0.8325, 0.0008, 0.5716], ["N", 0.6651, 0.1697, 0.5723], ["N", 0.8321, 0.5028, 0.57], ["N", 0.0035, 0.835, 0.5718], ["N", 0.998, 0.3368, 0.5719], ["Ga", 0.1677, 0.6678, 0.5315], ["Ga", 0.3335, 0.9991, 0.5304], ["Ga", 0.1648, 0.1658, 0.5307], ["Ga", 0.3333, 0.5006, 0.5303], ["Ga", 0.5001, 0.8334, 0.5319], ["Ga", 0.5007, 0.3343, 0.5301], ["Ga", 0.6657, 0.667, 0.5305], ["Ga", 0.8333, 0.0004, 0.5313], ["Ga", 0.6667, 0.1668, 0.5314], ["Ga", 0.8331, 0.4999, 0.5299], ["Ga", 0.0019, 0.8347, 0.5308], ["Ga", 0.9989, 0.3332, 0.5311], ["N", 0.0, 0.5, 0.5173], ["N", 0.1667, 0.8333, 0.5173], ["N", 0.0, 0.0, 0.5173], ["N", 0.1667, 0.3333, 0.5173], ["N", 0.3333, 0.6667, 0.5173], ["N", 0.3333, 0.1667, 0.5173], ["N", 0.5, 0.5, 0.5173], ["N", 0.6667, 0.8333, 0.5173], ["N", 0.5, 0.0, 0.5173], ["N", 0.6667, 0.3333, 0.5173], ["N", 0.8333, 0.6667, 0.5173], ["N", 0.8333, 0.1667, 0.5173], ["Ga", 0.0, 0.5, 0.4765], ["Ga", 0.1667, 0.8333, 0.4765], ["Ga", 0.0, 0.0, 0.4765], ["Ga", 0.1667, 0.3333, 0.4765], ["Ga", 0.3333, 0.6667, 0.4765], ["Ga", 0.3333, 0.1667, 0.4765], ["Ga", 0.5, 0.5, 0.4765], ["Ga", 0.6667, 0.8333, 0.4765], ["Ga", 0.5, 0.0, 0.4765], ["Ga", 0.6667, 0.3333, 0.4765], ["Ga", 0.8333, 0.6667, 0.4765], ["Ga", 0.8333, 0.1667, 0.4765], ["N", 0.1667, 0.6667, 0.4632], ["N", 0.3333, 1.0, 0.4632], ["N", 0.1667, 0.1667, 0.4632], ["N", 0.3333, 0.5, 0.4632], ["N", 0.5, 0.8333, 0.4632], ["N", 0.5, 0.3333, 0.4632], ["N", 0.6667, 0.6667, 0.4632], ["N", 0.8333, 1.0, 0.4632], ["N", 0.6667, 0.1667, 0.4632], ["N", 0.8333, 0.5, 0.4632], ["N", 0.0, 0.8333, 0.4632], ["N", 1.0, 0.3333, 0.4632], ["Ga", 0.1667, 0.6667, 0.4224], ["Ga", 0.3333, 1.0, 0.4224], ["Ga", 0.1667, 0.1667, 0.4224], ["Ga", 0.3333, 0.5, 0.4224], ["Ga", 0.5, 0.8333, 0.4224], ["Ga", 0.5, 0.3333, 0.4224], ["Ga", 0.6667, 0.6667, 0.4224], ["Ga", 0.8333, 1.0, 0.4224], ["Ga", 0.6667, 0.1667, 0.4224], ["Ga", 0.8333, 0.5, 0.4224], ["Ga", 0.0, 0.8333, 0.4224], ["Ga", 1.0, 0.3333, 0.4224], ["N", 0.0, 0.5, 0.409], ["N", 0.1667, 0.8333, 0.409], ["N", 0.0, 0.0, 0.409], ["N", 0.1667, 0.3333, 0.409], ["N", 0.3333, 0.6667, 0.409], ["N", 0.3333, 0.1667, 0.409], ["N", 0.5, 0.5, 0.409], ["N", 0.6667, 0.8333, 0.409], ["N", 0.5, 0.0, 0.409], ["N", 0.6667, 0.3333, 0.409], ["N", 0.8333, 0.6667, 0.409], ["N", 0.8333, 0.1667, 0.409], ["Ga", 0.0, 0.5, 0.3682], ["Ga", 0.1667, 0.8333, 0.3682], ["Ga", 0.0, 0.0, 0.3682], ["Ga", 0.1667, 0.3333, 0.3682], ["Ga", 0.3333, 0.6667, 0.3682], ["Ga", 0.3333, 0.1667, 0.3682], ["Ga", 0.5, 0.5, 0.3682], ["Ga", 0.6667, 0.8333, 0.3682], ["Ga", 0.5, 0.0, 0.3682], ["Ga", 0.6667, 0.3333, 0.3682], ["Ga", 0.8333, 0.6667, 0.3682], ["Ga", 0.8333, 0.1667, 0.3682], ["N", 0.1667, 0.6667, 0.3549], ["N", 0.3333, 1.0, 0.3549], ["N", 0.1667, 0.1667, 0.3549], ["N", 0.3333, 0.5, 0.3549], ["N", 0.5, 0.8333, 0.3549], ["N", 0.5, 0.3333, 0.3549], ["N", 0.6667, 0.6667, 0.3549], ["N", 0.8333, 1.0, 0.3549], ["N", 0.6667, 0.1667, 0.3549], ["N", 0.8333, 0.5, 0.3549], ["N", 0.0, 0.8333, 0.3549], ["N", 1.0, 0.3333, 0.3549], ["H", 0.3333, 1.0, 0.3336], ["H", 0.1667, 0.1667, 0.3336], ["H", 0.3333, 0.5, 0.3336], ["H", 0.5, 0.8333, 0.3336], ["H", 0.6667, 0.6667, 0.3336], ["H", 0.6667, 0.1667, 0.3336], ["H", 0.8333, 0.5, 0.3336], ["H", 0.0, 0.8333, 0.3336], ["H", 1.0, 0.3333, 0.3336], ["Ga", 0.0009, 0.5029, 0.0055], ["Ga", 0.158, 0.8268, 0.0004], ["Ga", 0.9995, 0.9991, 0.9984], ["Ga", 0.148, 0.3154, 0.9967], ["Ga", 0.3286, 0.6569, 0.0001], ["Ga", 0.3401, 0.1656, 0.0023], ["Ga", 0.4987, 0.5017, 0.0043], ["Ga", 0.6714, 0.8431, 0.9995], ["Ga", 0.4994, 0.9913, 0.9958], ["Ga", 0.667, 0.3204, 0.9951], ["Ga", 0.8323, 0.6664, 0.0013], ["Ga", 0.8542, 0.1682, 0.9969], ["N", 0.1692, 0.6671, 0.014], ["N", 0.3331, 0.9916, 0.0121], ["N", 0.1701, 0.1628, 0.0125], ["N", 0.3249, 0.4874, 0.0132], ["N", 0.4958, 0.8253, 0.0124], ["N", 0.5119, 0.3397, 0.0136], ["N", 0.6675, 0.6709, 0.013], ["N", 0.8394, 0.0013, 0.0145], ["N", 0.6712, 0.1584, 0.0102], ["N", 0.8285, 0.496, 0.0115], ["N", 0.9956, 0.8305, 0.015], ["N", 0.0008, 0.3403, 0.0154], ["Ga", 0.1682, 0.6679, 0.0548], ["Ga", 0.334, 0.9979, 0.0533], ["Ga", 0.1662, 0.1661, 0.0533], ["Ga", 0.3303, 0.4975, 0.054], ["Ga", 0.4997, 0.8331, 0.0532], ["Ga", 0.5027, 0.3342, 0.0543], ["Ga", 0.6677, 0.6691, 0.0543], ["Ga", 0.8349, 0.0009, 0.054], ["Ga", 0.668, 0.1649, 0.0519], ["Ga", 0.8308, 0.4986, 0.0539], ["Ga", 0.9996, 0.8342, 0.0545], ["Ga", 0.9998, 0.3326, 0.055], ["N", 0.0, 0.5, 0.0675], ["N", 0.1667, 0.8333, 0.0675], ["N", 0.0, 0.0, 0.0675], ["N", 0.1667, 0.3333, 0.0675], ["N", 0.3333, 0.6667, 0.0675], ["N", 0.3333, 0.1667, 0.0675], ["N", 0.5, 0.5, 0.0675], ["N", 0.6667, 0.8333, 0.0675], ["N", 0.5, 0.0, 0.0675], ["N", 0.6667, 0.3333, 0.0675], ["N", 0.8333, 0.6667, 0.0675], ["N", 0.8333, 0.1667, 0.0675], ["Ga", 0.0, 0.5, 0.1083], ["Ga", 0.1667, 0.8333, 0.1083], ["Ga", 0.0, 0.0, 0.1083], ["Ga", 0.1667, 0.3333, 0.1083], ["Ga", 0.3333, 0.6667, 0.1083], ["Ga", 0.3333, 0.1667, 0.1083], ["Ga", 0.5, 0.5, 0.1083], ["Ga", 0.6667, 0.8333, 0.1083], ["Ga", 0.5, 0.0, 0.1083], ["Ga", 0.6667, 0.3333, 0.1083], ["Ga", 0.8333, 0.6667, 0.1083], ["Ga", 0.8333, 0.1667, 0.1083], ["N", 0.1667, 0.6667, 0.1216], ["N", 0.3333, 1.0, 0.1216], ["N", 0.1667, 0.1667, 0.1216], ["N", 0.3333, 0.5, 0.1216], ["N", 0.5, 0.8333, 0.1216], ["N", 0.5, 0.3333, 0.1216], ["N", 0.6667, 0.6667, 0.1216], ["N", 0.8333, 1.0, 0.1216], ["N", 0.6667, 0.1667, 0.1216], ["N", 0.8333, 0.5, 0.1216], ["N", 0.0, 0.8333, 0.1216], ["N", 1.0, 0.3333, 0.1216], ["Ga", 0.1667, 0.6667, 0.1624], ["Ga", 0.3333, 1.0, 0.1624], ["Ga", 0.1667, 0.1667, 0.1624], ["Ga", 0.3333, 0.5, 0.1624], ["Ga", 0.5, 0.8333, 0.1624], ["Ga", 0.5, 0.3333, 0.1624], ["Ga", 0.6667, 0.6667, 0.1624], ["Ga", 0.8333, 1.0, 0.1624], ["Ga", 0.6667, 0.1667, 0.1624], ["Ga", 0.8333, 0.5, 0.1624], ["Ga", 0.0, 0.8333, 0.1624], ["Ga", 1.0, 0.3333, 0.1624], ["N", 0.0, 0.5, 0.1757], ["N", 0.1667, 0.8333, 0.1757], ["N", 0.0, 0.0, 0.1757], ["N", 0.1667, 0.3333, 0.1757], ["N", 0.3333, 0.6667, 0.1757], ["N", 0.3333, 0.1667, 0.1757], ["N", 0.5, 0.5, 0.1757], ["N", 0.6667, 0.8333, 0.1757], ["N", 0.5, 0.0, 0.1757], ["N", 0.6667, 0.3333, 0.1757], ["N", 0.8333, 0.6667, 0.1757], ["N", 0.8333, 0.1667, 0.1757], ["Ga", 0.0, 0.5, 0.2165], ["Ga", 0.1667, 0.8333, 0.2165], ["Ga", 0.0, 0.0, 0.2165], ["Ga", 0.1667, 0.3333, 0.2165], ["Ga", 0.3333, 0.6667, 0.2165], ["Ga", 0.3333, 0.1667, 0.2165], ["Ga", 0.5, 0.5, 0.2165], ["Ga", 0.6667, 0.8333, 0.2165], ["Ga", 0.5, 0.0, 0.2165], ["Ga", 0.6667, 0.3333, 0.2165], ["Ga", 0.8333, 0.6667, 0.2165], ["Ga", 0.8333, 0.1667, 0.2165], ["N", 0.1667, 0.6667, 0.2299], ["N", 0.3333, 1.0, 0.2299], ["N", 0.1667, 0.1667, 0.2299], ["N", 0.3333, 0.5, 0.2299], ["N", 0.5, 0.8333, 0.2299], ["N", 0.5, 0.3333, 0.2299], ["N", 0.6667, 0.6667, 0.2299], ["N", 0.8333, 1.0, 0.2299], ["N", 0.6667, 0.1667, 0.2299], ["N", 0.8333, 0.5, 0.2299], ["N", 0.0, 0.8333, 0.2299], ["N", 1.0, 0.3333, 0.2299], ["H", 0.3333, 1.0, 0.2511], ["H", 0.1667, 0.1667, 0.2511], ["H", 0.3333, 0.5, 0.2511], ["H", 0.5, 0.8333, 0.2511], ["H", 0.6667, 0.6667, 0.2511], ["H", 0.6667, 0.1667, 0.2511], ["H", 0.8333, 0.5, 0.2511], ["H", 0.0, 0.8333, 0.2511], ["H", 1.0, 0.3333, 0.2511], ["O", 0.1385, 0.5491, 0.8004], ["Si", 0.932, 0.0899, 0.7073], ["O", 0.5032, 0.9579, 0.6972], ["O", 0.683, 0.6729, 0.9126], ["O", 0.013, 0.818, 0.9175], ["Si", 0.7066, 0.2527, 0.9273], ["O", 0.5528, 0.1766, 0.9108], ["Ca", 0.6772, 0.3114, 0.8064], ["O", 0.8236, 0.7943, 0.6694], ["O", 0.5982, 0.8577, 0.9145], ["Ca", 0.1646, 0.6583, 0.6557], ["O", 0.974, 0.4819, 0.8599], ["O", 0.5004, 0.9587, 0.9581], ["O", 0.9392, 0.9455, 0.7156], ["Ca", 0.2104, 0.464, 0.7092], ["Ca", 0.543, 0.6957, 0.7605], ["Si", 0.792, 0.092, 0.836], ["O", 0.1555, 0.1251, 0.8389], ["O", 0.8944, 0.5674, 0.761], ["Ca", 0.2623, 0.2317, 0.7966], ["O", 0.3084, 0.519, 0.7579], ["O", 0.4865, 0.0823, 0.7548], ["Si", 0.8607, 0.4, 0.6832], ["Si", 0.6284, 0.9568, 0.9417], ["O", 0.3759, 0.1627, 0.8701], ["O", 0.4645, 0.4817, 0.6221], ["Ca", 0.2394, 0.0969, 0.7051], ["Si", 0.4609, 0.9374, 0.7673], ["Si", 0.9826, 0.8057, 0.9499], ["O", 0.6912, 0.8207, 0.6243], ["Si", 0.3542, 0.8446, 0.7104], ["O", 0.2853, 0.5919, 0.9637], ["Si", 0.1178, 0.804, 0.8952], ["O", 0.8095, 0.5379, 0.8138], ["Ca", 0.941, 0.9353, 0.8516], ["O", 0.2389, 0.8937, 0.7149], ["O", 0.8648, 0.9382, 0.9], ["O", 0.6844, 0.3962, 0.6217], ["O", 0.8559, 0.1267, 0.7315], ["O", 0.9732, 0.5413, 0.6213], ["O", 0.4792, 0.0161, 0.6245], ["O", 0.0951, 0.2076, 0.7006], ["O", 0.8287, 0.6738, 0.623], ["O", 0.1843, 0.3489, 0.6213], ["O", 0.328, 0.1884, 0.9202], ["O", 0.1085, 0.3086, 0.788], ["Si", 0.7055, 0.8185, 0.8968], ["Si", 0.2404, 0.4459, 0.889], ["Ca", 0.494, 0.5958, 0.8433], ["O", 0.7284, 0.2512, 0.6763], ["Si", 0.8984, 0.4311, 0.7495], ["O", 0.4923, 0.278, 0.7235], ["Si", 0.3865, 0.1064, 0.9007], ["O", 0.2074, 0.8703, 0.6257], ["Ca", 0.6546, 0.0332, 0.6569], ["O", 0.7033, 0.6304, 0.7728], ["O", 0.998, 0.9466, 0.9623], ["O", 0.9797, 0.7836, 0.7917], ["O", 0.8923, 0.6977, 0.714], ["O", 0.8432, 0.419, 0.7168], ["O", 0.3552, 0.5239, 0.9143], ["O", 0.0168, 0.4319, 0.676], ["Ca", 0.9509, 0.1555, 0.9101], ["Si", 0.1649, 0.467, 0.7755], ["O", 0.8388, 0.3769, 0.9094], ["O", 0.9683, 0.9553, 0.6242], ["Si", 0.6533, 0.5962, 0.9413], ["O", 0.5325, 0.6106, 0.9599], ["O", 0.3529, 0.0845, 0.6661], ["O", 0.8438, 0.0573, 0.6788], ["O", 0.7153, 0.3139, 0.9584], ["Ca", 0.687, 0.5185, 0.7317], ["O", 0.7796, 0.2937, 0.7642], ["Si", 0.3261, 0.4805, 0.6356], ["O", 0.6692, 0.7742, 0.8651], ["Si", 0.3403, 0.0249, 0.6352], ["O", 0.3226, 0.4454, 0.6678], ["O", 0.4193, 0.1913, 0.9681], ["O", 0.2772, 0.5315, 0.8611], ["Si", 0.2873, 0.2343, 0.8571], ["O", 0.0544, 0.4512, 0.7486], ["O", 0.6661, 0.7129, 0.7168], ["Ca", 0.0087, 0.2323, 0.6536], ["O", 0.8065, 0.6686, 0.9589], ["O", 0.0867, 0.6446, 0.9033], ["O", 0.3215, 0.3657, 0.9575], ["O", 0.0846, 0.4059, 0.9015], ["O", 0.5114, 0.7317, 0.8082], ["O", 0.8464, 0.0076, 0.8168], ["Si", 0.8377, 0.6363, 0.7872], ["O", 0.489, 0.2922, 0.7807], ["Ca", 0.0592, 0.8251, 0.7458], ["Si", 0.4298, 0.1986, 0.7531], ["O", 0.2803, 0.6929, 0.6951], ["O", 0.6155, 0.9919, 0.8353], ["O", 0.3901, 0.3597, 0.8367], ["O", 0.7383, 0.1208, 0.9306], ["Si", 0.8217, 0.7857, 0.704], ["O", 0.3999, 0.8983, 0.799], ["O", 0.2241, 0.2914, 0.8829], ["O", 0.3465, 0.1599, 0.619], ["Si", 0.8287, 0.8231, 0.637], ["O", 0.0009, 0.2115, 0.9708], ["O", 0.7122, 0.9172, 0.9643], ["O", 0.2596, 0.1128, 0.7535], ["O", 0.3926, 0.8167, 0.744], ["O", 0.8292, 0.1623, 0.624], ["O", 0.6139, 0.953, 0.777], ["Si", 0.4113, 0.2911, 0.9452], ["O", 0.0712, 0.8134, 0.8642], ["O", 0.5676, 0.4262, 0.938], ["O", 0.8805, 0.1434, 0.8644], ["O", 0.8341, 0.5194, 0.6668], ["O", 0.3174, 0.6208, 0.6254], ["O", 0.8222, 0.2308, 0.8183], ["Ca", 0.047, 0.6637, 0.8281], ["Si", 0.8292, 0.5272, 0.6334], ["Ca", 0.4839, 0.3228, 0.653], ["O", 0.0718, 0.7498, 0.9668], ["Ca", 0.057, 0.3657, 0.8346], ["O", 0.281, 0.9363, 0.9024], ["Si", 0.5407, 0.8865, 0.8097], ["Ca", 0.8723, 0.1433, 0.778], ["Si", 0.3663, 0.5287, 0.9476], ["Si", 0.9898, 0.4818, 0.8927], ["Ca", 0.6657, 0.1548, 0.7204]]}, "definitions": "The barrier for holes is the channel's valence edge less the insulator's, and that for electrons is the insulator's conduction edge less the channel's. By our own rule, the glass's valence edge passes over one filled level for every 20 anions, which in oxides usually puts it 0.2 to 0.7 eV under the highest, and with nitrogen can put it further. Its conduction edge passes over up to as many empty levels that are spread over fewer than ten atoms.", "run_times": ["r²SCAN and HSE06 on the channel's crystal (4 atoms): 11 s on 16 vCPUs (Intel Xeon).", "melt, quench and vibrations of the glass with PET-MAD, 6 runs (117 atoms): 1,856 to 2,880 s each on 4 vCPUs (AMD EPYC).", "r²SCAN relaxation of the glass in the DFT code, 6 runs (117 atoms): 149 to 402 s each on 16 vCPUs (AMD EPYC).", "levels of the glass in the DFT code, once with HSE06 and twice with dielectric-dependent PBE0, 6 runs (117 atoms): 276 to 575 s each on 16 vCPUs (AMD EPYC).", "melt and quench of the insulator on the channel with PET-MAD, 10 runs (294 atoms): 819 to 5,974 s each on 16 vCPUs (AMD EPYC, Intel Xeon).", "r²SCAN relaxation of the stack in the DFT code, 10 runs (384 atoms): 336 to 819 s each on 16 vCPUs (AMD EPYC, Intel Xeon)."]}